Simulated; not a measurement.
{"formula": "Tl2Hg3S4", "space_group": "C2/c", "property": "surface energy and band edges", "of": {"face": "(2 0 -1)", "termination": "Tl, with S at 1.12 Å, Hg at 1.92 Å, Tl at 2.88 Å, HgS2 at 3.17 Å and S at 4.00 Å beneath it as cut"}, "method": {"name": "r²SCAN+rVV10 on a slab, with HSE06 for the band edges that are marked so", "program": "dft", "known_error": "In our tests on ten faces, ionisation energies were on average 0.4 eV off in HSE06 and 0.8 in r²SCAN, and up to 1.1 and 1.7 too low (MgO), and seven faces' affinities 0.3 and 0.4 eV off on average, and up to 0.9 and 1.2; the surface energy is untested."}, "notes": ["The cut isn't flat, but goes round some atoms.", "The slab is bare and stoichiometric. A learned potential (PET-OMat) chose its cut and starting positions, from which r²SCAN+rVV10 relaxed it, with its middle held. A reconstruction may have been missed.", "The remaining notes are on the crystal's structure and ground state.", "The gap in r²SCAN+rVV10 is typically 20 to 30% too narrow, by our tests."], "caution": "Some of these results are doubtful; see the notes after them.", "values": {"surface_energy_J_per_m2": 0.43, "ionisation_energy_eV": 5.73, "electron_affinity_eV": 3.95, "ionisation_energy_hse06_eV": 5.95, "electron_affinity_hse06_eV": 3.63, "gap_at_face_eV": 1.77, "tensile_surface_stress_averaged_over_directions_N_per_m": 0.4, "outer_atoms_move_out_from_slab_middle_A": {"Tl": -3.56}}, "structure": {"cell": {"a": 11.538, "b": 6.734, "c": 12.999, "beta": 114.91}, "sites": [["Tl", "8f", 0.1744, 0.0786, 0.0499], ["Hg", "4e", 0, 0.125, 0.25], ["Hg", "8f", 0.059, 0.3869, 0.6527], ["S", "8f", 0.0888, 0.3516, 0.4265], ["S", "8f", 0.1804, 0.1117, 0.7556]], "relaxed_in": "r²SCAN+rVV10", "starting_structure": "a measured one from the Crystallography Open Database", "slab": {"atoms": 54, "thickness_A": 17.3, "surface_cell": {"a": 6.73, "b": 12.26, "gamma": 105.9}}}, "ground_state": {"method": "r²SCAN+rVV10", "program": "dft", "energy_above_hull_meV_per_atom": 0, "magnetic_order": "none"}, "notes_on_the_results": {"notes": ["Relaxing moves Tl atoms by up to 3.8 Å, so the values are of a face that has rearranged, and may no longer end as it was cut.", "The cut breaks 12.6 Tl–S (3.03 to 3.26 Å) bonds per nm², besides 7.6 Hg–S (3.11 to 3.12 Å), 3.8 Tl–Tl (3.46 Å) and 2.5 Tl–Hg (3.54 Å) contacts, for the two new faces together.", "The values leave out spin–orbit coupling, which takes the crystal's gap from 1.77 to 1.76 eV, and can move both band edges.", "Another cut of this face gives 0.43 J/m²."]}, "run_times": {"this_property": ["The learned potential PET-OMat, first guess at the structure, which DFT may not use (18 atoms): 10 s on 4 vCPUs (AMD EPYC).", "The learned potential PET-OMat, screening and relaxations of candidate slabs, 3 runs (at most 128 atoms): from 92 s (1 face) to 10 min (17 faces) on 16 vCPUs, summing to 14 min.", "r²SCAN+rVV10 relaxation in a fixed cell (18 atoms, 9 k-points, cell with vacuum, 5 steps): 22 s on 4 vCPUs (AMD EPYC 9R45).", "r²SCAN+rVV10 relaxation in a fixed cell (36 atoms, 9 k-points, cell with vacuum, 5 steps): 4 s on one H100 GPU.", "r²SCAN+rVV10 single point, 4 runs: from 10 s (18 atoms, 9 k-points, cell with vacuum) to 48 s (36 atoms, 9 k-points, cell with vacuum) on 4 vCPUs, summing to 1.8 min.", "r²SCAN+rVV10 single point with band energies, 4 runs (cell with vacuum): from 24 s (36 atoms, 9 k-points, bands at 20 k-points) to 77 s (72 atoms, 6 k-points, bands at 14 k-points) on 16 vCPUs (AMD EPYC), summing to 3.8 min.", "r²SCAN+rVV10 single point with band energies (18 atoms, 24 k-points, bands at 1 k-point): 29 s on 4 vCPUs (Intel Xeon).", "HSE06 single point with band energies (18 atoms, 24 k-points, bands at 3 k-points): 19 s on 16 vCPUs (AMD EPYC).", "r²SCAN+rVV10 single point, 3 runs: from 18 s (18 atoms, 4 k-points, cell with vacuum) to 40 s (36 atoms, 2 k-points, cell with vacuum) on 4 vCPUs (Intel Xeon), summing to 76 s.", "r²SCAN+rVV10 single point, 8 runs (cell with vacuum): from 14 s (36 atoms, 2 k-points) to 29 s (72 atoms, 6 k-points) on 16 vCPUs, summing to 3.2 min.", "HSE06 single point, 4 runs (cell with vacuum): from 31 s (18 atoms, 4 k-points) to 73 s (36 atoms, 2 k-points) on 16 vCPUs, summing to 3.8 min.", "r²SCAN+rVV10 relaxation in a fixed cell, 6 runs (6 k-points, cell with vacuum): from 36 s (36 atoms, 8 steps) to 91 s (54 atoms, 7 steps) on 16 vCPUs, summing to 5.8 min.", "r²SCAN+rVV10 single point with band energies (18 atoms, 15 k-points, bands at 1 k-point): 8 s on 4 vCPUs (AMD EPYC 9R14).", "Together these used 8.4 vCPU-hours and 4 s of an H100.", "These runs were for 4 cuts of its faces together."]}}